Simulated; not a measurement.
{"fragment": "SiH2I", "formula": "SiH2I", "covered_by": "O*, 12 in the cell, or 12.3 a nm²", "face": "CsCl-type RuSi(110)", "about": "Part of a network of reactions for the thermal atomic layer deposition of RuSi on itself. The slab was cut from the crystal at rev-vdW-DF2's lattice (a = 2.931 Å), and is 6.3 Å thick, with its lowest 50% of atoms held and Ru and Si outermost. In rev-vdW-DF2 it had the lowest surface energy of 8 endings of 5 low-index faces that aren't polar, each in its smallest cell, at chemical potentials midway between those of the film's equilibria with its two neighbouring solids. In rev-vdW-DF2's tests of this slab with Cl, CO and an adatom, a finer k-mesh than the energies' moved an energy of adsorption by up to 0.03 eV (1.5%), a wider cell (where the site was the same) by 0.02 eV (1.1%), and more held layers by 0.04 eV (2.2%), where the percentages are of those energies' mean size. The film is taken to be this form of the crystal, though it may grow in another, or be amorphous.", "method": "Plane-wave PAW DFT in our DFT code. rev-vdW-DF2 made the structures and vibrations, from starts that learned potentials proposed, and r²SCAN+rVV10, optB88-vdW and RPBE are single points on those structures. optB88-vdW is close kin to rev-vdW-DF2, so their agreement shows little. RPBE has no dispersion, so it binds large fragments too weakly, to the slab and to each other. A star marks what is adsorbed. Energies are electronic, with no zero-point energy unless they say so. PET-MAD ran with D3 dispersion. The slab is Ru32Si32, with its lowest 32 atoms held, in a cell of 0.97 nm² by 22.5 Å, with a dipole correction. Its k-mesh is 2×2 shifted for structures and 3×3 for energies, which are extrapolated from a Gaussian smearing of 0.2 eV. Each energy had a search for lower electronic states. rev-vdW-DF2's also tested for a magnet, and the other methods have spin only where it found one. In a bond or a structure the slab's atoms are marked (s) and the layer's (l), and z is from the slab's highest atom under the layer alone. Atoms count as bonded within 1.22 times the sum of their covalent radii plus 0.1 Å, and hollows of different stacking aren't told apart. Wavenumbers are with the slab held still, so by the reduced mass the stretch of a bond to one of its atoms is too low, by up to about half where that atom is much the lighter. The layer is held still too, so the stretch of a heavy atom's bond to one of its light atoms can be several times too low. The layer's copies are spectators, and whatever the equation names is added to them. Every structure has that same count, which stay whole on the slab but are arranged anew, and its energy is taken against the layer alone, as its own search arranged it, which needn't be the lowest way. What is added can squeeze the spectators into the rest of a small cell, which can cost more than on a wide face at this coverage. Only a metal atom that is added, bare or in a complex, may bond to spectators, and not if one of its ligands is their like. Any other bond to one counts as another species, and so as another step. Whether such a layer would form, or last at a process's temperature, isn't tested here.", "the_layer_alone_in_rev-vdW-DF2": {"copies_by_their_bonds": {"O to 2 Si": 6, "O to 2 Ru and 1 Si": 4, "O to 1 Ru and 2 Si": 2}, "it_rebuilds_the_face": "It moves atoms of the slab by up to about 1.5 Å."}, "known_errors": ["Against 9 binding energies of H, O and small molecules on Ru, Rh and Ir, derived from measurements, the mean absolute error was 0.33 eV (29% of the mean size) in rev-vdW-DF2, 0.49 (43%) in r²SCAN+rVV10, 0.33 (29%) in optB88-vdW and 0.29 (25%) in RPBE. In rev-vdW-DF2, all of them were too strong. RPBE's error is mostly that of NH₃ and two alkanes, which it binds too weakly or not at all. In rev-vdW-DF2, 7 differences between them of over 0.2 eV (0.61 on average) were 25% off, and 100% had the right sign. So rev-vdW-DF2 missed our pass mark (0.2 eV and 25%, with differences under 50% off and 85% right in sign). Trends between faces are barely tested. No measured case had a halogen, a precursor or a large ligand, or was on Mo or a compound.", "That check is of clean faces. Among spectators only two values were checked, water's binding among O on Ru and CO's barrier to burning among O on Rh (with 0.44 of a layer, against the measured 0.5), and the mean absolute error was 0.18 eV (20% of the mean size) in rev-vdW-DF2, 0.33 (37%) in r²SCAN+rVV10, 0.18 (21%) in optB88-vdW and 0.27 (30%) in RPBE. These are too few for a pass.", "A lower arrangement may exist. A fragment that is no step's reactant has seldom had such a start.", "Of 161 random states and tops on covered faces, a search twice as long from another seed found one lower by over 0.1 eV for 29 (18%), by 1.12 eV at most, and only a higher one for 25. It found one for 1 of the 2 that had none.", "In 14 random cases with no spin in the narrower cells, VASP's r²SCAN+rVV10 gave the saddles' heights over their two ends within 0.008 eV of this program's on average (1.0% of their mean size), and 0.04 eV at worst."], "search": "The learned potential PET-MAD relaxed 128 starts, and then 96 changes to the lowest. Some were set aside, as it bonded to a spectator (46 starts); one of the slab's atoms left its site (8 starts); it broke up (3 starts); two spectators came within bonding distance (1 start). Another learned potential relaxed the lowest again. DFT relaxed 3 of the proposed structures.", "reaction": "SiH4(g) + HI(g) → SiH2I* + 1.5 H2(g)", "its_energy_eV": {"covered": {"rev-vdW-DF2": -1.28, "r²SCAN+rVV10": -1.38, "optB88-vdW": -1.32, "RPBE": -0.18, "range": "1.20 eV, 115% of their mean size (0.10 eV without RPBE)", "signs": "agree"}, "clean": {"rev-vdW-DF2": -2.31, "r²SCAN+rVV10": -2.42, "optB88-vdW": -2.26, "RPBE": -1.42}}, "rise_from_the_clean_face_eV": {"rev-vdW-DF2": 1.03, "r²SCAN+rVV10": 1.04, "optB88-vdW": 0.94, "RPBE": 1.24, "range": "0.30 eV, 28% of their mean size (0.10 eV without RPBE)", "signs": "agree"}, "in_rev-vdW-DF2": {"bonded": "Si to 1 Ru", "bonded_on_the_clean_face": "Si to 1 Ru; I to 1 Ru", "bonds_to_the_slab_Å": {"Si1–Ru(s)": [2.5]}, "own_bonds_Å": {"Si1–H2": 1.49, "Si1–H3": 1.5, "Si1–I4": 2.51}, "bader_charge_e": 0.13, "bader_charges_e": {"Si1": 1.82, "H2": -0.63, "H3": -0.61, "I4": -0.46}, "work_function_eV": {"the_layer_alone": 5.41, "with_it": 5.41}, "wavenumbers_cm-1": "30 41 66 89 227 328 416 656 740 891 2120 2144", "to_the_nearest_spectators_Å": ["Si1–O(l) 3.03", "Si1–O(l) 3.07", "H3–O(l) 3.23"], "structure_Å": "Si1 0.00 0.00 1.05; H2 -1.42 0.10 1.49; H3 0.67 -1.07 1.85; I4 0.92 2.14 1.97; Ru(s) 0.65 -0.54 -1.31; O(l) 2.54 0.27 -0.58; O(l) 0.96 -2.44 -0.56; O(l) 1.29 -4.19 1.26"}, "doubts": ["Some of these results are doubtful; see the notes after them."], "notes_on_the_results": {"doubts": ["SiH2I*, with the layer, moves an atom of the slab by about 2.09 Å, so it doesn't simply lie on the face as that was cut.", "In rev-vdW-DF2 2 of 3 starts of SiH2I* didn't stay as they were. The lowest of those moved an atom of the surface by 2.2 Å, 0.39 eV above the given state."]}, "run_times": ["a search for a fragment's layers with the learned potential PET-MAD (84 atoms): 2,364 s on 16 vCPUs (AMD EPYC).", "anneals by molecular dynamics, and relaxations with a learned potential, and not DFT (76 atoms): 105 s on one shared H100.", "relaxations with a learned potential, and not DFT, 2 runs (76 to 80 atoms): 1 to 3 s each on one shared H100.", "rev-vdW-DF2 relaxation of a slab in our DFT code, 7 runs (76 to 80 atoms): 90 to 254 s each on 16 vCPUs (AMD EPYC, Intel Xeon).", "rev-vdW-DF2 single point on a slab in our DFT code, with a search for lower electronic states, 5 runs (76 to 80 atoms): 14 to 431 s each on 16 vCPUs (AMD EPYC, Intel Xeon).", "a search for a fragment's poses with the learned potential PET-MAD (68 atoms): 140 s on 16 vCPUs (AMD EPYC).", "a search for a fragment's poses among spectators with the learned potential PET-MAD (80 atoms): 557 s on 16 vCPUs (AMD EPYC).", "r²SCAN+rVV10 single point on a slab in our DFT code, with a search for lower electronic states, 3 runs (76 to 80 atoms): 84 to 236 s each on 16 vCPUs (AMD EPYC, Intel Xeon).", "optB88-vdW single point on a slab in our DFT code, with a search for lower electronic states, 3 runs (76 to 80 atoms): 32 to 51 s each on 16 vCPUs (AMD EPYC).", "RPBE single point on a slab in our DFT code, with a search for lower electronic states, 3 runs (76 to 80 atoms): 30 to 52 s each on 16 vCPUs (AMD EPYC, Intel Xeon).", "rev-vdW-DF2 force constants of an adsorbate by finite differences in our DFT code (80 atoms): 203 s on 16 vCPUs (AMD EPYC)."]}